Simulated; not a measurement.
{"formula": "Ca3TeS2", "space_group": "P-3m1", "property": "Seebeck coefficient against doping and temperature", "of": {"carriers": "electrons"}, "method": {"name": "Boltzmann equation at a constant relaxation time, on HSE06's bands with spin–orbit coupling, as our own script fitted them to its levels and r²SCAN's", "program": "The DFT code and BoltzTraP2 26.3.1", "known_error": "In our only tests with gaps over 1 eV in r²SCAN, on three oxides and TiCoSb, whose gaps reach 2.2 eV, it fell short of all 14 measured coefficients, typically by a third. Our checks add no k-points between the lines that a note describes, so a value can occasionally be off by several times what they show, above all where many bands cross near an edge, as in a supercell."}, "notes": ["Each mass is that of one parabolic band with as many electrons and the same conductivity or Seebeck coefficient.", "The values without an axis are for grains of all orientations side by side.", "While one sign of carrier conducts, the coefficient depends on how the relaxation time changes with energy, and not on its length. The second set of values has scattering in proportion to the density of states, which in doped crystals missed measurements by more, nearly always falling short, and sometimes had the wrong sign.", "The highest power factor is sought among the dopings of 10¹⁷ to 10²¹ per cm³ that give the coefficient the carriers' own sign, and leave the Fermi level within 0.5 eV of the gap.", "Doping only moves the Fermi level in the static crystal's bands, which is crude at 10²¹ per cm³. Phonon drag and polarons are left out, and whether the crystal can be so doped or so heated isn't calculated.", "The remaining notes are on the crystal's structure and ground state.", "The gap in r²SCAN+rVV10 is typically 20 to 30% too narrow, by our tests.", "With spin–orbit coupling a gap in r²SCAN+rVV10 is usually too narrow, so it needn't be nearer the real one than the gap without."], "structure": {"cell": {"a": 4.16, "c": 10.266}, "sites": [["Ca", "1a", 0, 0, 0], ["Ca", "2d", "1/3", "2/3", 0.3102], ["Te", "1b", 0, 0, 0.5], ["S", "2d", "1/3", "2/3", 0.8445]], "relaxed_in": "r²SCAN+rVV10", "starting_structure": "a calculated one from the Open Quantum Materials Database"}, "values": {"net_doping_per_cm3": [1e+18, 1e+19, 1e+20, 1e+21], "seebeck_coefficient_microvolt_per_K": {"300 K": [-491, -295, -121, -31], "600 K": [-581, -384, -195, -60], "900 K": [-634, -436, -243, -86]}, "seebeck_coefficient_with_scattering_by_density_of_states_microvolt_per_K": {"300 K": [-444, -251, -88, -17], "600 K": [-533, -336, -152, -34], "900 K": [-585, -387, -197, -53]}, "seebeck_coefficient_by_axis_microvolt_per_K": {"a": {"300 K": [-490, -295, -121, -31], "600 K": [-581, -383, -195, -60], "900 K": [-634, -436, -244, -88]}, "c": {"300 K": [-491, -295, -121, -31], "600 K": [-581, -384, -195, -60], "900 K": [-634, -436, -243, -83]}}, "conductivity_over_relaxation_time_1e18_per_ohm_m_s": {"300 K": [0.072, 0.72, 7.0, 62], "600 K": [0.07, 0.69, 6.9, 61], "900 K": [0.067, 0.67, 6.6, 60]}, "conductivity_over_relaxation_time_by_axis_1e18_per_ohm_m_s": {"a": {"300 K": [0.073, 0.73, 7.2, 63], "600 K": [0.071, 0.71, 7.0, 62], "900 K": [0.069, 0.69, 6.8, 62]}, "c": {"300 K": [0.069, 0.69, 6.8, 60], "600 K": [0.067, 0.67, 6.6, 59], "900 K": [0.065, 0.65, 6.4, 58]}}, "undoped_seebeck_coefficient_microvolt_per_K": {"900 K": -328}, "undoped_seebeck_coefficient_with_scattering_by_density_of_states_microvolt_per_K": {"900 K": -50}, "undoped_seebeck_coefficient_by_axis_microvolt_per_K": {"a": {"900 K": -119}, "c": {"900 K": -1130}}, "undoped_conductivity_over_relaxation_time_1e18_per_ohm_m_s": {"900 K": 0.00016}, "undoped_conductivity_over_relaxation_time_by_axis_1e18_per_ohm_m_s": {"a": {"900 K": 0.00019}, "c": {"900 K": 0.0001}}, "undoped_carriers_of_each_sign_per_cm3": {"900 K": 1500000000000000.0}, "fermi_level_above_the_conduction_band_bottom_eV": {"300 K": [-0.08, -0.02, 0.07, 0.34], "600 K": [-0.22, -0.1, 0.04, 0.34], "900 K": [-0.38, -0.2, 0.0, 0.33]}, "conductivity_mass_in_electron_masses": {"300 K": [0.39, 0.39, 0.4, 0.46], "600 K": [0.4, 0.41, 0.41, 0.46], "900 K": [0.42, 0.42, 0.42, 0.47]}, "seebeck_mass_in_electron_masses": {"300 K": [0.98, 0.98, 0.98, 1.0], "600 K": [0.98, 0.99, 0.99, 1.0], "900 K": [0.99, 0.99, 0.99, 1.0]}, "highest_power_factor_over_relaxation_time_1e10_W_per_m_K2_s": {"300 K": 10, "600 K": 28, "900 K": 50}, "doping_at_that_power_factor_per_cm3": {"300 K": 9e+19, "600 K": 2e+20, "900 K": 4e+20}, "seebeck_coefficient_at_that_power_factor_microvolt_per_K": {"300 K": -131, "600 K": -137, "900 K": -138}, "gap_of_these_bands_eV": 1.73}, "ground_state": {"method": "r²SCAN+rVV10", "program": "dft", "energy_above_hull_meV_per_atom": 46, "magnetic_order": "none"}, "notes_on_the_results": {"notes": ["The bands are r²SCAN's, corrected by a fit to HSE06's own levels at 51 k-points. Near the edges the fit misses a point that is left out of it by about 1 meV, on average.", "The bands have a gap of 1.73 eV, against a gap of 1.33 eV in r²SCAN with spin–orbit coupling.", "Within 0.3 eV of their bottom, the conduction bands have minima at M (3 valleys). Valleys with a barrier of under 15 meV between them count as one. Where two bands cross, the interpolation can make the crossing look like a valley.", "The sums count the calculated bands' states within 1.2 eV of the band edges, with BoltzTraP2's limit on the Fermi function's argument (fd._FD_XMAX) set to 60. For the second set, our script finds the mean squared velocity at each energy in bins of 0.005 meV, on up to eight randomly shifted k-meshes.", "BoltzTraP2 interpolated the bands from 481 k-points that symmetry leaves distinct, and misses further points near the edges by about 1 meV. The crystal's lattice planes lie up to 10.3 Å apart, so each k-point near a band edge was put on a line of 12 across the zone, at right angles to those planes. As a check, the sums were repeated with lines of half as many, and with a Fourier series that is smoother from one line to the next, each time with other random shifts. That changes the given tables of Seebeck coefficients and conductivities by 1% or less, with a coefficient's size taken as at least 86 μV/K and at most 500.", "The undoped values hang on the gap, and the coefficient above all on the assumption that electrons and holes have the same relaxation time. At 900 K they hold only for a perfect crystal, since a real one's defects can outnumber so few carriers. At 300 and 600 K so few carriers cross the gap that they aren't given."]}, "run_times": {"this_property": ["r²SCAN single point, 2 runs (6 atoms): 6 s (72 k-points) and 11 s (243 k-points) on 4 vCPUs (AMD EPYC).", "r²SCAN single point with band energies, 2 runs (6 atoms, 72 k-points): 7 s (bands at 11 k-points) and 11 s (bands at 58 k-points) on 4 vCPUs (AMD EPYC).", "r²SCAN+SOC single point with band energies, 3 runs (6 atoms, 72 k-points): from 7 s (bands at 110 k-points) to 17 s (bands at 103 k-points) on 16 vCPUs, summing to 36 s.", "r²SCAN+SOC single point with band energies (6 atoms, 72 k-points, bands at 10 k-points): 22 s on 4 vCPUs (Intel Xeon).", "Gaussian-process model of a hybrid's correction to the bands, 3 runs: 1 s each on 4 vCPUs (AMD EPYC), summing to 3 s.", "HSE06+SOC single point with band energies, 2 runs (6 atoms, 50 k-points, light settings): 78 s (bands at 18 k-points) and 1.8 min (bands at 23 k-points) on 16 vCPUs (Intel Xeon).", "r²SCAN+SOC single point with band energies, 2 runs (6 atoms, 72 k-points): 15 s (bands at 142 k-points) and 19 s (bands at 141 k-points) on 16 vCPUs (Intel Xeon).", "BoltzTraP2, band interpolation and Boltzmann transport, 3 runs (6 atoms, 4 bands): from 11 s to 11 s (both of those: 481 irreducible k-points) on 4 vCPUs (Intel Xeon), summing to 33 s.", "BoltzTraP2, band interpolation and search for valleys (6 atoms, 4 bands, 204 irreducible k-points): 3 s on 4 vCPUs (Intel Xeon).", "Together these used 74 vCPU-minutes."]}}